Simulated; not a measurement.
{"formula": "Cu2(SO4)3", "space_group": "C2/c", "property": "spin–orbit splittings at the band edges", "method": {"name": "r²SCAN with spin–orbit coupling", "program": "dft", "known_error": "In our tests on 11 semiconductors with no atom heavier than tellurium, r²SCAN's split-off energies were typically 5% under the measured ones (in Carrier and Wei, arXiv:cond-mat/0403409), while its gaps are usually too narrow, and its spin splittings have had only one test against measurement (Sakano et al., arXiv:1205.3005)."}, "notes": ["The bands, and so the gap, were made self-consistent with spin–orbit coupling, with no atom moved.", "The crystal has an inversion, which with time reversal keeps every level twofold, so no band's spins are split.", "Coordinates of k are in the reciprocal axes of the conventional cell.", "The remaining notes are on the crystal's structure and ground state.", "In our tests on oxides and fluorides of Cu or Ag that is beyond divalent, the gap in r²SCAN was typically 45 to 65% narrower than HSE06's, which may itself be too wide."], "structure": {"cell": {"a": 13.57, "b": 8.125, "c": 9.406, "beta": 124.6}, "sites": [["Cu", "8f", 0.1168, 0.2457, 0.043], ["S", "4e", 0, 0.4857, 0.25], ["S", "8f", 0.1421, 0.1046, 0.6568], ["O", "8f", 0.0193, 0.1308, 0.6201], ["O", "8f", 0.0588, 0.3932, 0.187], ["O", "8f", 0.0992, 0.4088, 0.891], ["O", "8f", 0.1543, 0.1567, 0.5235], ["O", "8f", 0.1677, 0.0755, 0.2037], ["O", "8f", 0.2213, 0.1873, 0.8283]], "relaxed_in": "r²SCAN", "starting_structure": "a calculated one from the Alexandria database"}, "values": {"r²SCAN_gap_without_the_coupling_eV": 0.67, "r²SCAN_gap_with_the_coupling_eV": 0.67, "valence_top_at": "near k = (0.21, 0.46, −0.42)", "conduction_bottom_at": "zone-boundary point k = (1, 0, 0)", "valence_spin_splitting_meV": 0, "valence_spin_splitting_coefficient_α_eV_Å": 0, "conduction_spin_splitting_meV": 0, "conduction_spin_splitting_coefficient_α_eV_Å": 0}, "ground_state": {"method": "r²SCAN", "program": "dft", "energy_above_hull_meV_per_atom": 94, "magnetic_order": "none"}, "notes_on_the_results": {"notes": ["Without the coupling, neither edge is a threefold level that lies clear of the other bands, so no split-off energy is given.", "The remaining notes are on the crystal's structure and ground state.", "Another structure of this formula, one from the Materials Project in space group R-3, lies 56 meV per atom below the crystal."]}, "run_times": {"this_property": ["r²SCAN+SOC single point with band energies (34 atoms, 45 k-points, with a search for the band edges over many further k-points): 67 s on 16 vCPUs (Intel Xeon)."]}}